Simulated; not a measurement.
{"material": "amorphous SiO₂/largely crystalline HfO₂ with an oxide layer of 75% Dy and 25% Cs", "family": "dipole layers between amorphous silica and largely crystalline hafnia", "design": {"dopant": "Dy", "codopant": "Cs", "share": 25}, "added_cations_1e14_per_cm2": {"Cs": 1.81, "Dy": 5.44}, "method": "Learned potentials made this structure. NEP89 quenched the two films, and PET-MAD relaxed them, and then, with every mass set to 25 u, melted the middle of the stack at 5000 K, held it at 3200 K for 4.5 ps, cooled it to 1400 K in 9 ps and then to 100 K, and relaxed it. r²SCAN in our DFT code at 500 eV (PAW, Γ point, dipole correction) then relaxed it for up to 12 steps, towards 0.12 eV/Å. Atoms tagged 0 stayed where the potentials put them, and those tagged 2 moved as one body. The undoped stacks' and crystalline oxides' values were calculated beforehand in our DFT code, with the same PAW files. A threshold shift is the vacuum step of a blank, which is the same stack with a layer of HfO₂, less this stack's. The learned potential is poor for open 4f shells, so it melted Y in place of Dy, and only the DFT relaxation tells the two apart. There Dy is trivalent, with its 4f electrons held in the core, so their levels are left out of the gap.", "check_against_measurements": "This method missed its check: for six elements, differences between mean shifts were 0.32 V off, where 0.25 was allowed and predicting no change gives 0.44. That supports a large change's direction, and not its size. The other quantities are unchecked. No measured shift was compared for Cs. Measured with Dy alone, in other stacks: about −0.25 V from a 1 nm cap, of which an unknown share reached the interface (Van Elshocht et al., Journal of Vacuum Science and Technology B 27, 209, 2009).", "limits": "There is no silicon channel, gate metal or fixed charge, and the layer was put at the interface by hand. The potentials have no explicit long-range electrostatics. PET-MAD's energies favour large dipoles more than r²SCAN's do, so it probably exaggerates differences between layers. The slab's free faces can set its gap. The melt's height is fixed by an assumed volume for each oxide, which the added thickness mostly repeats.", "note": "This is one small glass. Its step scatters from glass to glass by 0.6 to 1.2 V, depending on the layer, so only the mean of many is a prediction. A state's shares are as our DFT code divides it among the atoms, and another division would give other shares.", "caution": "Some of these results are doubtful; see the notes after them.", "zero_of_the_shifts": "The blank only adds HfO₂ to HfO₂, which should shift nothing, yet its vacuum step lies 0.26 ± 0.05 V from that of the stack with no layer, for an unknown cause. So the zero of these shifts is unsure by about that much, and those from the blank were mostly more negative than the measured ones.", "threshold_shift_of_all_cells_V": {"mean": -0.76, "standard_error": 0.079, "cells": 125, "mean_from_the_stack_with_no_layer": -0.489}, "r2SCAN": {"vacuum_step_hafnia_less_silica_eV": -1.235, "slab_gap_eV": 3.992, "highest_filled_state_shares": {"O": 0.92, "Si": 0.0, "Hf": 0.03, "Cs": 0.0, "Dy": 0.04}, "lowest_empty_state_shares": {"O": 0.39, "Si": 0.0, "Hf": 0.61, "Cs": 0.0, "Dy": 0.0}, "threshold_shift_V": 0.229, "largest_force_left_eV_per_angstrom": 0.103, "dopants": {"Cs": {"effective_coordination_number": 7.5, "oxygen_bond_angstrom": 3.253, "share_of_its_oxygens_on_Si": 0.65, "share_of_its_oxygens_on_Hf": 0.53}, "Dy": {"effective_coordination_number": 5.21, "oxygen_bond_angstrom": 2.261, "share_of_its_oxygens_on_Si": 0.46, "share_of_its_oxygens_on_Hf": 0.58}}, "Si_O_Si_bridges": 42, "oxygens_on_one_Si": 12, "O_O_bonds": 0}, "structure_from_the_learned_potentials": {"cell_angstrom": [10.5, 10.5, 30.0], "elements": "O Si O Si O O O O O O Si O Si O O O O Si O Si O O O Si O O Si O O O O Si Si Si O O Si O Si O O O O O O O Si Si Si O Si O Si Si O Si O O O O Si O Si Si O O O O O O Si O O Hf O O Hf Hf Hf Hf O Hf O O Hf O Hf Hf Hf Hf O Hf O O O Hf O O Hf Hf O O O O O O O O O O O Hf Hf O O O O O Hf O Hf Hf O Hf Hf O O O Hf O O O O O O O Hf O O O O O O O O Cs O Cs Dy Dy Dy O O O O O O O Dy Dy Dy O", "tags": "011100111010010010100100011001100000111000110001110100000111101111111011211212222112122221111221122112222122121211212221211211122221121111121211111111111111111111", "positions_angstrom": [[3.092, 1.121, 7.818], [9.342, 9.716, 13.821], [5.328, 5.944, 9.962], [5.671, 9.059, 10.847], [2.183, 6.984, 6.026], [3.866, 6.94, 8.067], [1.956, 2.35, 9.7], [9.77, 8.128, 13.752], [4.118, 1.74, 11.138], [9.058, 6.115, 8.736], [2.721, 9.277, 10.799], [5.565, 9.463, 7.659], [1.804, 0.98, 8.783], [10.471, 6.109, 10.767], [3.583, 2.873, 6.004], [0.832, 9.074, 6.665], [9.462, 1.617, 10.613], [8.568, 6.41, 7.225], [1.92, 10.266, 9.815], [7.041, 9.083, 8.221], [3.903, 4.361, 8.301], [7.851, 10.222, 13.718], [1.005, 6.893, 8.338], [4.42, 4.039, 6.786], [9.868, 6.897, 6.336], [5.776, 7.793, 11.867], [5.727, 1.587, 11.565], [9.535, 0.22, 5.657], [8.294, 2.97, 8.286], [1.382, 1.85, 12.084], [4.187, 8.975, 10.18], [8.001, 0.454, 6.19], [0.483, 0.132, 6.392], [3.167, 1.306, 6.213], [6.786, 10.088, 5.452], [8.024, 4.979, 6.603], [3.809, 4.843, 12.917], [5.347, 6.332, 15.362], [8.955, 5.628, 10.281], [7.524, 7.674, 7.467], [7.779, 2.079, 6.011], [0.487, 0.898, 7.838], [6.898, 8.875, 9.793], [9.861, 10.066, 15.374], [7.997, 10.326, 7.719], [5.934, 3.531, 6.993], [3.774, 6.914, 6.423], [8.324, 2.626, 9.94], [2.631, 2.451, 11.194], [1.667, 7.979, 10.726], [7.532, 3.424, 6.935], [2.879, 6.167, 13.221], [3.947, 5.738, 9.174], [5.308, 9.598, 6.062], [4.627, 8.132, 5.711], [0.841, 7.464, 6.814], [4.285, 0.281, 5.645], [6.813, 2.183, 10.433], [5.874, 10.453, 11.575], [10.299, 10.376, 12.621], [10.255, 1.47, 12.101], [4.343, 5.45, 5.959], [1.26, 6.641, 9.898], [6.067, 6.26, 11.38], [8.811, 4.059, 10.523], [3.956, 4.153, 14.39], [3.004, 3.878, 11.883], [2.591, 5.738, 10.054], [9.496, 2.304, 13.227], [1.712, 0.873, 5.58], [6.585, 6.582, 16.375], [2.753, 9.486, 12.38], [3.71, 3.162, 22.542], [6.655, 8.419, 18.999], [9.642, 2.278, 16.474], [8.911, 8.408, 24.496], [9.225, 6.859, 20.461], [10.208, 3.157, 24.124], [2.296, 8.41, 23.023], [4.96, 3.158, 24.126], [6.431, 10.158, 22.734], [6.527, 5.143, 19.44], [5.239, 9.768, 19.241], [8.96, 6.657, 22.538], [8.991, 10.265, 20.419], [8.91, 1.41, 24.496], [10.207, 6.657, 24.124], [10.209, 10.157, 24.125], [7.545, 1.408, 23.02], [8.939, 2.993, 20.154], [2.724, 8.357, 20.839], [3.282, 3.082, 20.323], [9.775, 1.259, 19.29], [8.96, 10.157, 22.539], [3.662, 8.411, 24.499], [3.625, 6.497, 20.385], [7.452, 0.755, 16.523], [3.661, 4.914, 24.5], [2.295, 4.911, 23.024], [1.272, 8.41, 19.075], [7.965, 6.676, 18.933], [0.852, 4.908, 24.546], [3.661, 1.411, 24.499], [8.911, 4.909, 24.497], [1.182, 6.66, 22.735], [2.642, 6.824, 18.617], [8.961, 3.158, 22.538], [6.104, 8.407, 24.544], [4.75, 4.579, 20.06], [6.433, 3.157, 22.735], [10.336, 8.71, 20.513], [4.959, 10.157, 24.125], [9.275, 0.457, 17.147], [7.783, 8.46, 20.862], [6.103, 1.408, 24.547], [6.23, 5.302, 17.443], [1.182, 3.158, 22.737], [1.182, 10.16, 22.736], [7.546, 4.908, 23.021], [7.787, 1.37, 20.93], [2.294, 1.409, 23.025], [5.118, 3.947, 16.097], [7.394, 3.258, 18.861], [7.545, 8.408, 23.021], [3.588, 10.388, 20.291], [2.378, 4.973, 20.9], [2.344, 1.378, 20.985], [3.71, 10.159, 22.541], [4.958, 6.657, 24.124], [6.431, 6.657, 22.734], [3.711, 6.661, 22.54], [4.889, 2.208, 16.864], [0.359, 6.464, 19.473], [0.853, 8.408, 24.548], [7.942, 10.011, 18.711], [10.392, 8.955, 17.715], [1.398, 5.011, 18.301], [8.003, 4.936, 20.878], [9.989, 4.102, 18.901], [0.853, 1.407, 24.548], [2.101, 3.243, 18.813], [6.103, 4.907, 24.546], [6.351, 8.025, 17.074], [0.351, 5.494, 16.644], [1.669, 7.804, 15.199], [1.892, 1.957, 15.412], [4.624, 1.662, 19.87], [5.186, 9.585, 14.525], [7.735, 1.872, 14.43], [8.832, 4.252, 16.898], [10.1, 7.621, 15.983], [7.052, 3.641, 15.592], [6.056, 2.101, 13.029], [2.363, 10.036, 18.828], [8.146, 6.39, 15.991], [5.322, 5.253, 12.403], [3.236, 4.746, 16.949], [5.514, 6.965, 19.887], [1.392, 7.931, 13.069], [3.121, 6.252, 15.499], [6.152, 1.272, 18.324], [7.682, 6.215, 11.123]]}, "structure_after_r2SCAN": {"cell_angstrom": [10.5, 10.5, 30.0], "elements": "O Si O Si O O O O O O Si O Si O O O O Si O Si O O O Si O O Si O O O O Si Si Si O O Si O Si O O O O O O O Si Si Si O Si O Si Si O Si O O O O Si O Si Si O O O O O O Si O O Hf O O Hf Hf Hf Hf O Hf O O Hf O Hf Hf Hf Hf O Hf O O O Hf O O Hf Hf O O O O O O O O O O O Hf Hf O O O O O Hf O Hf Hf O Hf Hf O O O Hf O O O O O O O Hf O O O O O O O O Cs O Cs Dy Dy Dy O O O O O O O Dy Dy Dy O", "tags": "011100111010010010100100011001100000111000110001110100000111101111111011211212222112122221111221122112222122121211212221211211122221121111121211111111111111111111", "positions_angstrom": [[3.092, 1.121, 7.818], [9.255, 9.813, 13.731], [5.338, 5.97, 9.937], [5.682, 9.087, 10.842], [2.183, 6.984, 6.026], [3.866, 6.94, 8.067], [1.931, 2.366, 9.671], [9.643, 8.216, 13.701], [4.104, 1.772, 11.077], [9.058, 6.115, 8.736], [2.737, 9.282, 10.777], [5.565, 9.463, 7.659], [1.804, 0.98, 8.783], [10.471, 6.13, 10.767], [3.583, 2.873, 6.004], [0.832, 9.074, 6.665], [9.48, 1.627, 10.55], [8.568, 6.41, 7.225], [1.93, 10.268, 9.801], [7.041, 9.083, 8.221], [3.903, 4.361, 8.301], [7.784, 10.36, 13.611], [1.005, 6.893, 8.338], [4.42, 4.039, 6.786], [9.868, 6.897, 6.336], [5.79, 7.824, 11.86], [5.704, 1.624, 11.528], [9.535, 0.22, 5.657], [8.294, 2.97, 8.286], [1.379, 1.853, 12.048], [4.203, 8.982, 10.166], [8.001, 0.454, 6.19], [0.483, 0.132, 6.392], [3.167, 1.306, 6.213], [6.786, 10.088, 5.452], [8.024, 4.979, 6.603], [3.726, 4.92, 12.848], [5.291, 6.533, 15.222], [8.954, 5.641, 10.282], [7.524, 7.674, 7.467], [7.779, 2.079, 6.011], [0.487, 0.898, 7.838], [6.915, 8.899, 9.795], [9.781, 10.194, 15.267], [7.997, 10.326, 7.719], [5.934, 3.531, 6.993], [3.774, 6.914, 6.423], [8.327, 2.638, 9.927], [2.615, 2.468, 11.159], [1.684, 7.992, 10.678], [7.532, 3.424, 6.935], [2.781, 6.241, 13.109], [3.947, 5.738, 9.174], [5.308, 9.598, 6.062], [4.627, 8.132, 5.711], [0.841, 7.464, 6.814], [4.285, 0.281, 5.645], [6.814, 2.204, 10.416], [5.851, 10.492, 11.553], [10.268, 10.396, 12.539], [10.256, 1.496, 12.042], [4.343, 5.45, 5.959], [1.265, 6.643, 9.893], [6.058, 6.29, 11.367], [8.814, 4.07, 10.511], [3.874, 4.273, 14.336], [2.973, 3.9, 11.839], [2.591, 5.733, 10.048], [9.472, 2.343, 13.134], [1.712, 0.873, 5.58], [6.541, 6.774, 16.222], [2.722, 9.516, 12.35], [3.669, 3.406, 22.389], [6.608, 8.645, 18.841], [9.564, 2.447, 16.318], [8.869, 8.652, 24.344], [9.175, 7.099, 20.308], [10.166, 3.401, 23.972], [2.255, 8.654, 22.871], [4.918, 3.402, 23.974], [6.39, 10.402, 22.582], [6.484, 5.375, 19.295], [5.221, 10.015, 19.108], [8.918, 6.901, 22.386], [8.954, 10.494, 20.278], [8.869, 1.654, 24.344], [10.166, 6.901, 23.972], [10.167, 10.401, 23.973], [7.503, 1.652, 22.868], [8.898, 3.225, 20.019], [2.675, 8.598, 20.694], [3.242, 3.316, 20.174], [9.729, 1.482, 19.15], [8.918, 10.4, 22.387], [3.62, 8.655, 24.347], [3.589, 6.732, 20.237], [7.392, 0.926, 16.393], [3.62, 5.158, 24.348], [2.254, 5.155, 22.872], [1.242, 8.643, 18.948], [7.924, 6.9, 18.782], [0.81, 5.152, 24.394], [3.62, 1.655, 24.346], [8.87, 5.153, 24.345], [1.141, 6.904, 22.583], [2.6, 7.061, 18.485], [8.92, 3.402, 22.386], [6.063, 8.651, 24.392], [4.708, 4.826, 19.932], [6.391, 3.401, 22.583], [10.298, 8.947, 20.377], [4.917, 10.401, 23.973], [9.219, 0.628, 17.012], [7.736, 8.698, 20.706], [6.062, 1.651, 24.395], [6.172, 5.52, 17.308], [1.14, 3.402, 22.585], [1.141, 10.404, 22.584], [7.504, 5.152, 22.868], [7.734, 1.604, 20.77], [2.253, 1.653, 22.872], [5.082, 4.132, 15.996], [7.376, 3.501, 18.706], [7.503, 8.652, 22.869], [3.554, 10.627, 20.138], [2.322, 5.215, 20.736], [2.3, 1.614, 20.833], [3.669, 10.403, 22.388], [4.917, 6.901, 23.972], [6.39, 6.901, 22.582], [3.669, 6.905, 22.388], [4.863, 2.42, 16.81], [0.293, 6.711, 19.294], [0.812, 8.652, 24.396], [7.911, 10.219, 18.566], [10.364, 9.184, 17.594], [1.369, 5.23, 18.169], [7.961, 5.176, 20.73], [9.968, 4.306, 18.78], [0.812, 1.651, 24.396], [2.064, 3.45, 18.661], [6.062, 5.151, 24.394], [6.335, 8.223, 16.923], [0.301, 5.669, 16.519], [1.581, 7.951, 15.085], [1.967, 2.009, 15.667], [4.582, 1.899, 19.735], [5.09, 9.799, 14.493], [7.706, 2.019, 14.354], [8.797, 4.429, 16.774], [10.036, 7.779, 15.9], [7.005, 3.819, 15.477], [5.994, 2.176, 12.985], [2.355, 10.259, 18.66], [8.095, 6.54, 15.849], [5.259, 5.302, 12.367], [3.211, 4.976, 16.863], [5.475, 7.199, 19.733], [1.251, 8.03, 12.974], [3.072, 6.426, 15.358], [6.162, 1.503, 18.244], [7.672, 6.214, 11.123]]}, "notes_on_the_results": {"known_limit": "Where our DFT code holds a lanthanide's 4f shell in the core, it uses pslibrary's PAW files with an added f projector. That projector was set by agreement with VASP, so a repeat in VASP isn't wholly independent. "}, "run_times": ["melt and quench of 2 cells with the learned potential PET-MAD, 64 runs (162 atoms): 1,912 to 5,877 s each on 4 vCPUs (AMD EPYC, Intel Xeon).", "r²SCAN relaxation in our DFT code, 126 runs (162 atoms): 134 to 1,678 s each on 16 vCPUs (AMD EPYC, Intel Xeon).", "HSE06 single point in our DFT code, 4 runs (162 atoms): 499 to 772 s each on 16 vCPUs (AMD EPYC)."]}